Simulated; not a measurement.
{"material": "TiNi₂Ga on GaN(000-1)", "family": "contacts to nitride semiconductors", "design": {"semiconductor": "GaN", "face": "(000-1)", "contact": "TiNi2Ga"}, "name": "TiNi₂Ga on GaN(000-1)", "semiconductor": "GaN", "semiconductor_face": "(000-1)", "contact": "TiNi2Ga", "contact_structure": "relaxed from COD 1522461", "contact_space_group": "Fm-3m", "spin": "none, so any magnetic order is left out", "terminating_element": null, "segregated_element": null, "method": "Periodic cells of alternating semiconductor and contact, each with two interfaces and its own orientation of the contact, which takes the strain. The learned potential PET-MAD chose each cell's endings and arrangement. Our DFT code then relaxed all but the semiconductor's middle in r²SCAN (PAW, 480 eV). A barrier joins r²SCAN's Fermi level to the bulk's HSE06 band edges through the electrostatic potential in that middle, with spin–orbit coupling in the valence edge. It is the named face's, and the interface energy is the mean of that face's and the opposite one's. The interface energy is against the bulk semiconductor and the strained contact, whose strain energy is the learned potential's, at the chemical potentials given, which are in the middle of any range that is left free, and against the pure element for any added atoms. That with no reservoir has each cell at the potentials that favour it least, of those that the two crystals allow. A relaxation has settled once its forces are under 0.12 eV/Å and the next step promises under 0.03 eV, or once they are under 0.35 eV/Å and two steps have gained under 0.03 eV.", "check_against_measurements": {"summary": "This method failed its comparison with measurements on such contacts. Against published electron barriers of 13 contacts on GaN and AlN, it was 1.16 eV off (root mean square), though studies of n-type and p-type layers differ by more than that among themselves. Within one study, the difference between two contacts was 1.00 eV off, which is worse than the 0.42 eV of predicting none. AlGaN₂, BN, most compounds and interface energies are unchecked. That comparison came before the search was made to favour stoichiometric faces, and a rerun of most of its cases was still worse than predicting none. The calculated gaps of GaN and AlN are 3.15 and 5.61 eV, against a measured 3.43 (Liu et al., MRS Proceedings) and 6.02 (Physical Review B 82, 075208, 2010). So these values are this method's, and aren't known to be a real contact's.", "properties": {}}, "notes": ["with one cell, the barrier is that of the arrangement found, and another search could give a different one", "on this polar face the barrier is rough, as the potential's slope in the semiconductor's middle is followed in a straight line to the face", "every interface is clean and at 0 K; the search lets the outer 3 to 4 Å of each crystal mix, which for a reactive metal can take up most or all of the contact, as that may be only 11 Å thick", "the search is short and can miss the lowest arrangement, and the barriers have no image lowering or band bending", "the k-mesh is shifted to leave out the zone's centre, so states at a band's very edge aren't sampled; a negative barrier means that the Fermi level lies in the band, and its size is rough", "VASP supplied the band edges' small steps from the k-mesh to the true extrema, and the spin–orbit shift", "in choosing the cells, any more or less N than a stoichiometric face has was priced at whichever end of the semiconductor's range of chemical potentials favours it least", "the search could add or remove outer atoms, so the element that meets the contact needn't be the one that usually ends this face"], "electron_barrier_eV": 1.13, "hole_barrier_eV": 2.02, "hse06_band_gap_eV": 3.15, "interface_energy_J_per_m2": 0.84, "interface_energy_with_no_reservoir_J_per_m2": 2.29, "values_are": "means over the cells", "cells_without_a_result": 0, "barrier_standard_error_eV": 0.27, "barrier_standard_error_is": "from the 0.27 eV by which such a contact's cells usually scatter", "chemical_potentials_against_the_elements_eV": {"Ga": -0.65, "N": -0.65, "Ti": -0.79, "Ni": -0.4}, "cells": [{"contact_face": "(111)", "contact_strains_percent": [2.3, 2.3], "area_angstrom2": 61.6, "formula": "Ga71N61Ni32Ti21", "electron_barrier_eV": 1.13, "hole_barrier_eV": 2.02, "interface_energy_J_per_m2": 0.84, "rough_electron_barrier_at_the_opposite_face_eV": 0.59, "k_mesh": [4, 4, 1], "largest_force_eV_per_angstrom": 0.119, "relaxation_settled": true, "thickest_mixed_layer_angstrom": 0.0, "contact_atoms": 69, "contact_atoms_over_3.6_angstrom_from_the_semiconductors": 43, "structure_from_the_learned_potential": {"lattice_angstrom": [[6.377, 5.523, 0.0], [-7.971, 2.761, 0.0], [4.071, -0.282, 36.522]], "species": ["Ni", "Ni", "Ni", "Ni", "Ga", "Ga", "Ga", "Ga", "Ni", "Ni", "Ni", "Ni", "Ti", "Ti", "N", "Ti", "Ti", "N", "N", "N", "N", "Ti", "N", "Ga", "Ga", "N", "Ga", "Ga", "Ga", "N", "N", "Ga", "N", "N", "N", "Ga", "Ga", "Ga", "Ga", "Ga", "Ga", "Ga", "Ga", "N", "N", "N", "N", "N", "N", "N", "Ga", "Ga", "Ga", "Ga", "Ga", "Ga", "Ga", "N", "N", "N", "N", "N", "N", "N", "Ga", "Ga", "Ga", "Ga", "Ga", "Ga", "Ga", "N", "N", "N", "N", "N", "N", "N", "Ga", "Ga", "Ga", "Ga", "Ga", "Ga", "Ga", "N", "N", "N", "N", "N", "N", "N", "Ga", "Ga", "Ga", "Ga", "Ga", "Ga", "Ga", "N", "N", "N", "N", "N", "N", "N", "Ga", "Ga", "Ga", "Ga", "Ga", "Ga", "Ga", "N", "N", "N", "N", "N", "N", "N", "Ga", "Ga", "Ga", "Ga", "Ga", "Ga", "N", "N", "N", "N", "N", "N", "N", "Ti", "Ti", "Ti", "Ti", "Ni", "Ni", "Ni", "Ni", "Ga", "Ga", "Ga", "Ga", "Ni", "Ni", "Ni", "Ni", "Ti", "Ti", "Ti", "Ti", "Ni", "Ni", "Ni", "Ni", "Ga", "Ga", "Ga", "Ga", "Ni", "Ni", "Ni", "Ni", "Ti", "Ti", "Ti", "Ti", "Ni", "Ni", "Ni", "Ni", "Ga", "Ga", "Ga", "Ga", "Ni", "Ni", "Ni", "Ni", "Ti", "Ti", "Ti", "Ti"], "cartesian_positions_angstrom": [[-3.808, 2.0, -13.323], [-7.83, 3.324, -13.41], [-4.642, 6.082, -12.339], [-0.633, 4.817, -13.48], [0.806, 2.985, -12.655], [4.161, 5.544, -12.835], [0.226, 7.111, -12.838], [-3.076, 4.285, -12.838], [-2.068, 6.531, -12.125], [1.86, 5.321, -11.982], [-5.568, 3.841, -11.91], [-0.916, 3.172, -10.365], [-3.348, 1.848, -10.781], [-0.066, 0.364, -10.789], [-2.94, 3.629, -9.986], [-3.348, 5.452, -10.32], [-0.17, 5.493, -10.623], [1.568, 6.198, -10.091], [-1.732, 6.642, -10.065], [-1.632, 1.19, -10.073], [-6.389, 3.814, -10.031], [1.682, 2.919, -10.21], [-3.165, 5.506, -7.472], [-3.165, 3.635, -8.024], [1.613, 6.372, -8.126], [-0.015, 5.528, -7.488], [-1.601, 0.954, -8.102], [-1.597, 6.49, -8.041], [-6.339, 3.657, -8.073], [1.574, 2.782, -7.538], [-4.773, 2.71, -7.484], [-0.09, 3.683, -8.16], [-0.003, 0.032, -7.472], [3.215, 5.508, -7.467], [-1.6, 2.742, -7.376], [3.227, 3.698, -8.195], [-4.783, 2.746, -5.503], [-3.191, 5.52, -5.491], [-1.589, 2.755, -5.455], [-0.0, 5.519, -5.506], [-0.002, 0.012, -5.495], [1.592, 2.773, -5.535], [3.195, 5.516, -5.508], [-6.373, 3.689, -4.898], [3.185, 3.677, -4.89], [-3.197, 3.678, -4.875], [-1.594, 6.447, -4.888], [-1.595, 0.91, -4.864], [0.007, 3.685, -4.878], [1.595, 6.433, -4.884], [-6.377, 3.682, -2.917], [3.188, 3.682, -2.917], [-3.188, 3.682, -2.917], [-1.594, 6.443, -2.917], [-1.594, 0.92, -2.917], [0.0, 3.682, -2.917], [1.594, 6.443, -2.917], [-4.783, 2.761, -2.277], [-3.188, 5.522, -2.277], [-1.594, 2.761, -2.277], [0.0, 5.522, -2.277], [0.0, 0.0, -2.277], [1.594, 2.761, -2.277], [3.188, 5.522, -2.277], [-4.783, 2.761, -0.32], [-3.188, 5.522, -0.32], [-1.594, 2.761, -0.32], [0.0, 5.522, -0.32], [0.0, 0.0, -0.32], [1.594, 2.761, -0.32], [3.188, 5.522, -0.32], [-6.377, 3.682, 0.32], [3.188, 3.682, 0.32], [-3.188, 3.682, 0.32], [-1.594, 6.443, 0.32], [-1.594, 0.92, 0.32], [0.0, 3.682, 0.32], [1.594, 6.443, 0.32], [-6.377, 3.682, 2.277], [3.188, 3.682, 2.277], [-3.188, 3.682, 2.277], [-1.594, 6.443, 2.277], [-1.594, 0.92, 2.277], [0.0, 3.682, 2.277], [1.594, 6.443, 2.277], [-4.783, 2.761, 2.917], [-3.188, 5.522, 2.917], [-1.594, 2.761, 2.917], [0.0, 5.522, 2.917], [0.0, 0.0, 2.917], [1.594, 2.761, 2.917], [3.188, 5.522, 2.917], [-4.774, 2.761, 4.864], [-3.187, 5.52, 4.858], [-1.594, 2.765, 4.872], [0.002, 5.523, 4.864], [-0.005, 0.002, 4.863], [1.589, 2.774, 4.864], [3.192, 5.525, 4.864], [-6.373, 3.686, 5.492], [3.196, 3.681, 5.513], [-3.196, 3.692, 5.511], [-1.597, 6.442, 5.518], [-1.596, 0.914, 5.503], [-0.0, 3.694, 5.51], [1.596, 6.441, 5.528], [-6.355, 3.706, 7.413], [3.205, 3.677, 7.444], [-1.591, 6.44, 7.453], [-1.601, 0.981, 7.456], [-3.138, 3.656, 7.466], [-0.082, 3.679, 7.47], [1.588, 6.418, 7.472], [-1.614, 2.752, 8.09], [-7.952, 2.778, 8.048], [1.583, 2.793, 8.056], [-4.779, 2.764, 8.085], [3.21, 5.501, 8.116], [-0.018, 5.535, 8.148], [-3.183, 5.514, 8.16], [0.102, 0.106, 9.92], [1.423, 2.875, 9.938], [-4.728, 2.708, 9.978], [3.255, 5.47, 10.027], [-0.068, 5.52, 10.104], [-3.119, 5.508, 10.08], [1.627, 6.4, 10.603], [-6.319, 3.789, 10.65], [-0.126, 3.691, 10.654], [-1.606, 6.556, 10.808], [-1.517, 0.771, 10.824], [3.151, 3.604, 10.805], [-3.381, 3.73, 11.0], [-1.576, 2.736, 11.304], [-5.08, 4.618, 11.91], [5.432, 4.909, 12.226], [1.862, 6.242, 12.525], [3.255, 4.148, 12.839], [-3.625, 3.048, 13.009], [-0.636, 5.918, 13.116], [0.297, 1.542, 13.202], [0.977, 3.961, 13.809], [-6.039, 2.571, 13.822], [-2.952, 5.381, 13.928], [-2.148, 1.196, 13.95], [-1.36, 3.5, 14.005], [-5.357, 4.896, 14.45], [-1.971, 7.707, 14.695], [1.826, 6.305, 14.999], [0.222, 1.76, 15.475], [-3.676, 3.084, 15.447], [3.435, 4.434, 15.352], [-0.564, 5.756, 15.444], [-2.964, 5.385, 16.466], [1.116, 4.054, 16.393], [-6.107, 2.631, 16.313], [-2.182, 1.17, 16.405], [-5.351, 4.927, 17.125], [-1.368, 3.53, 17.103], [-2.118, 7.664, 17.156], [1.812, 6.318, 17.315], [0.188, 1.72, 17.99], [-3.788, 3.142, 17.985], [3.487, 4.442, 17.906], [-0.606, 5.779, 18.041], [-2.172, 1.251, 18.834], [-6.176, 2.65, 18.802], [1.053, 3.988, 18.828], [-2.963, 5.373, 18.903], [-5.336, 4.908, 19.829], [-1.269, 3.473, 19.65], [-2.213, 7.715, 19.65], [1.755, 6.393, 19.698], [0.236, 1.66, 20.558], [-3.7, 3.1, 20.542], [3.384, 4.507, 20.493], [-0.616, 5.829, 20.553], [-2.127, 1.26, 21.284], [-6.078, 2.63, 21.205], [1.018, 3.924, 21.242], [-3.12, 5.446, 21.408], [1.763, 6.266, 22.098], [-2.102, 7.641, 22.184], [-1.373, 3.649, 22.215], [-5.391, 4.893, 22.32]]}, "structure_relaxed_in_r2scan": {"lattice_angstrom": [[6.377, 5.523, 0.0], [-7.971, 2.761, 0.0], [3.998, -0.148, 36.448]], "species": ["Ni", "Ni", "Ni", "Ni", "Ga", "Ga", "Ga", "Ga", "Ni", "Ni", "Ni", "Ni", "Ti", "Ti", "N", "Ti", "Ti", "N", "N", "N", "N", "Ti", "N", "Ga", "Ga", "N", "Ga", "Ga", "Ga", "N", "N", "Ga", "N", "N", "N", "Ga", "Ga", "Ga", "Ga", "Ga", "Ga", "Ga", "Ga", "N", "N", "N", "N", "N", "N", "N", "Ga", "Ga", "Ga", "Ga", "Ga", "Ga", "Ga", "N", "N", "N", "N", "N", "N", "N", "Ga", "Ga", "Ga", "Ga", "Ga", "Ga", "Ga", "N", "N", "N", "N", "N", "N", "N", "Ga", "Ga", "Ga", "Ga", "Ga", "Ga", "Ga", "N", "N", "N", "N", "N", "N", "N", "Ga", "Ga", "Ga", "Ga", "Ga", "Ga", "Ga", "N", "N", "N", "N", "N", "N", "N", "Ga", "Ga", "Ga", "Ga", "Ga", "Ga", "Ga", "N", "N", "N", "N", "N", "N", "N", "Ga", "Ga", "Ga", "Ga", "Ga", "Ga", "N", "N", "N", "N", "N", "N", "N", "Ti", "Ti", "Ti", "Ti", "Ni", "Ni", "Ni", "Ni", "Ga", "Ga", "Ga", "Ga", "Ni", "Ni", "Ni", "Ni", "Ti", "Ti", "Ti", "Ti", "Ni", "Ni", "Ni", "Ni", "Ga", "Ga", "Ga", "Ga", "Ni", "Ni", "Ni", "Ni", "Ti", "Ti", "Ti", "Ti", "Ni", "Ni", "Ni", "Ni", "Ga", "Ga", "Ga", "Ga", "Ni", "Ni", "Ni", "Ni", "Ti", "Ti", "Ti", "Ti"], "cartesian_positions_angstrom": [[-3.725, 1.889, -13.288], [-7.782, 3.224, -13.355], [-4.547, 5.982, -12.366], [-0.547, 4.649, -12.973], [0.966, 2.804, -12.785], [4.2, 5.452, -12.787], [0.279, 7.013, -12.844], [-2.965, 4.177, -12.787], [-2.043, 6.509, -12.064], [1.894, 5.184, -11.926], [-5.516, 3.76, -11.865], [-0.894, 3.299, -10.448], [-3.279, 1.814, -10.785], [-0.04, 0.364, -10.788], [-3.013, 3.607, -9.976], [-3.336, 5.426, -10.323], [-0.13, 5.59, -10.581], [1.669, 6.189, -10.062], [-1.74, 6.676, -10.033], [-1.576, 1.228, -10.06], [-6.406, 3.858, -10.014], [1.69, 2.956, -10.321], [-3.168, 5.504, -7.471], [-3.172, 3.626, -8.026], [1.628, 6.384, -8.118], [-0.014, 5.528, -7.498], [-1.596, 0.953, -8.109], [-1.602, 6.5, -8.043], [-6.347, 3.681, -8.082], [1.567, 2.791, -7.497], [-4.786, 2.718, -7.469], [-0.091, 3.67, -8.2], [0.001, 0.04, -7.455], [3.226, 5.504, -7.46], [-1.601, 2.744, -7.382], [3.208, 3.685, -8.18], [-4.788, 2.749, -5.506], [-3.193, 5.522, -5.5], [-1.59, 2.76, -5.467], [-0.004, 5.521, -5.522], [-0.003, 0.018, -5.498], [1.584, 2.782, -5.528], [3.198, 5.517, -5.511], [-6.374, 3.695, -4.884], [3.186, 3.68, -4.878], [-3.198, 3.682, -4.869], [-1.594, 6.449, -4.883], [-1.596, 0.917, -4.856], [0.001, 3.693, -4.866], [1.594, 6.434, -4.88], [-6.377, 3.682, -2.917], [3.188, 3.682, -2.917], [-3.188, 3.682, -2.917], [-1.594, 6.443, -2.917], [-1.594, 0.92, -2.917], [0.0, 3.682, -2.917], [1.594, 6.443, -2.917], [-4.783, 2.761, -2.277], [-3.188, 5.522, -2.277], [-1.594, 2.761, -2.277], [0.0, 5.522, -2.277], [0.0, 0.0, -2.277], [1.594, 2.761, -2.277], [3.188, 5.522, -2.277], [-4.783, 2.761, -0.32], [-3.188, 5.522, -0.32], [-1.594, 2.761, -0.32], [0.0, 5.522, -0.32], [0.0, 0.0, -0.32], [1.594, 2.761, -0.32], [3.188, 5.522, -0.32], [-6.377, 3.682, 0.32], [3.188, 3.682, 0.32], [-3.188, 3.682, 0.32], [-1.594, 6.443, 0.32], [-1.594, 0.92, 0.32], [0.0, 3.682, 0.32], [1.594, 6.443, 0.32], [-6.377, 3.682, 2.277], [3.188, 3.682, 2.277], [-3.188, 3.682, 2.277], [-1.594, 6.443, 2.277], [-1.594, 0.92, 2.277], [0.0, 3.682, 2.277], [1.594, 6.443, 2.277], [-4.783, 2.761, 2.917], [-3.188, 5.522, 2.917], [-1.594, 2.761, 2.917], [0.0, 5.522, 2.917], [0.0, 0.0, 2.917], [1.594, 2.761, 2.917], [3.188, 5.522, 2.917], [-4.774, 2.757, 4.871], [-3.185, 5.515, 4.866], [-1.593, 2.759, 4.884], [0.005, 5.518, 4.872], [-0.005, -0.005, 4.871], [1.592, 2.77, 4.872], [3.195, 5.52, 4.872], [-6.373, 3.681, 5.487], [3.2, 3.678, 5.512], [-3.195, 3.688, 5.501], [-1.593, 6.436, 5.516], [-1.593, 0.908, 5.5], [0.004, 3.689, 5.502], [1.599, 6.436, 5.525], [-6.355, 3.693, 7.419], [3.212, 3.675, 7.456], [-1.588, 6.429, 7.464], [-1.596, 0.97, 7.472], [-3.136, 3.65, 7.472], [-0.072, 3.673, 7.478], [1.595, 6.415, 7.481], [-1.607, 2.748, 8.07], [-7.948, 2.765, 8.051], [1.592, 2.782, 8.041], [-4.775, 2.758, 8.074], [3.212, 5.499, 8.123], [-0.01, 5.526, 8.145], [-3.179, 5.505, 8.154], [0.116, 0.084, 9.94], [1.454, 2.854, 9.936], [-4.733, 2.725, 9.986], [3.254, 5.472, 10.059], [-0.072, 5.503, 10.12], [-3.13, 5.487, 10.097], [1.617, 6.408, 10.608], [-6.312, 3.782, 10.636], [-0.105, 3.668, 10.646], [-1.608, 6.536, 10.802], [-1.491, 0.789, 10.788], [3.156, 3.605, 10.785], [-3.35, 3.7, 10.968], [-1.567, 2.721, 11.265], [-5.108, 4.628, 11.981], [5.387, 4.895, 12.25], [1.782, 6.294, 12.526], [3.205, 4.198, 12.875], [-3.652, 3.062, 12.997], [-0.685, 5.976, 13.11], [0.23, 1.56, 13.201], [0.9, 3.996, 13.779], [-6.07, 2.624, 13.879], [-2.989, 5.393, 13.917], [-2.194, 1.197, 13.912], [-1.413, 3.518, 14.072], [-5.448, 4.995, 14.431], [-1.995, 7.705, 14.668], [1.807, 6.304, 14.95], [0.191, 1.756, 15.478], [-3.722, 3.119, 15.44], [3.435, 4.435, 15.369], [-0.595, 5.76, 15.443], [-2.947, 5.422, 16.406], [1.094, 4.028, 16.344], [-6.148, 2.615, 16.358], [-2.244, 1.198, 16.344], [-5.348, 4.942, 17.102], [-1.389, 3.528, 17.079], [-2.154, 7.701, 17.152], [1.785, 6.298, 17.279], [0.25, 1.736, 17.969], [-3.84, 3.102, 17.958], [3.448, 4.464, 17.965], [-0.623, 5.777, 17.995], [-2.164, 1.268, 18.782], [-6.183, 2.625, 18.815], [1.043, 4.002, 18.806], [-2.977, 5.382, 18.828], [-5.343, 4.941, 19.758], [-1.335, 3.544, 19.642], [-2.237, 7.707, 19.654], [1.85, 6.32, 19.662], [0.246, 1.699, 20.525], [-3.746, 3.098, 20.508], [3.417, 4.479, 20.576], [-0.587, 5.857, 20.511], [-2.109, 1.312, 21.19], [-6.118, 2.642, 21.215], [1.028, 3.972, 21.21], [-3.005, 5.389, 21.255], [1.812, 6.274, 22.101], [-2.141, 7.673, 22.161], [-1.331, 3.634, 22.19], [-5.362, 4.93, 22.32]]}}], "notes_on_the_results": {"notes": ["the search could add or remove atoms at the chemical potentials given, as if from a reservoir, and the interface energy includes what that gained; had the two crystals been their only source, with pure elements left over, the same cells would give 2.29 J/m², or less if those elements reacted in turn"]}, "run_times": ["structure search with the learned potential PET-MAD (185 atoms): 914 s on 16 vCPUs (AMD EPYC).", "r²SCAN relaxation in our DFT code (185 atoms): 425 s on 16 vCPUs (AMD EPYC).", "r²SCAN single point in our DFT code (185 atoms): 1,577 s on 16 vCPUs (AMD EPYC)."]}